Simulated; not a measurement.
{"formula": "Ta5W6Mo", "space_group": "Immm", "property": "orbital make-up of the electronic states", "method": {"name": "r²SCAN, with Löwdin's projections of the states", "program": "our DFT code", "known_error": "In our tests on 61 crystals, our DFT code and VASP agreed within 0.05 eV on a centre and 1 point on a share nine times in ten, but another choice of orbitals often changes a share by 10 to 60% of itself, and typically moves a centre by 0.1 eV, or by 0.3 for an early metal's d and 0.7 for a metal's p."}, "notes": ["Our DFT code projects the states on free atoms' orbitals, made orthogonal by Löwdin's method, and our own script averages over energy, so counts and shares are approximate.", "A shell's centre is the mean energy of the middle 80% of its filled states, over all its element's atoms, and its marks are the means around their 10% and 90% points. Its count includes its share of the bonds, so a formally empty shell has one too.", "Energies are from the Fermi level, and states are counted down to −17 eV. A shell may have gaps between its marks, so its centre is a mean and needn't be a level. Weight in a distant band can pull a mark far out, and the centre too.", "Densities of states are of both spins, and are converged to about 5%, except beside narrow peaks and in dips. Those at the Fermi level are averaged over about 0.1 eV, so beside a steep edge they take in its tail.", "The rest of the states lies in shells that aren't named, such as most elements' outer s, or in no orbital, as between the atoms. Most metals' empty p shells aren't projected on, so their neighbours' counts and shares take in part of that weight.", "These states are calculated without spin–orbit coupling, which would split Ta 5d and W 5d."], "structure": {"cell": {"a": 4.549, "b": 6.426, "c": 13.633}, "sites": [["Ta", "2a", 0, 0, 0], ["Ta", "4i", 0, 0, 0.3328], ["Ta", "4j", 0.5, 0, 0.1663], ["W", "4h", 0, 0.2462, 0.5], ["W", "8l", 0, 0.2519, 0.1651], ["Mo", "2d", 0.5, 0, 0.5]], "relaxed_in": "r²SCAN", "starting_structure": "a calculated one from the Alexandria database"}, "values": {"filled_shells": {"Ta 5d": {"electrons_per_atom": 4.0, "centre_eV": -2.2, "lower_mark_eV": -4.4, "upper_mark_eV": -0.6}, "W 5d": {"electrons_per_atom": 5.0, "centre_eV": -2.15, "lower_mark_eV": -4.3, "upper_mark_eV": -0.6}, "Mo 4d": {"electrons_per_atom": 5.2, "centre_eV": -2.49, "lower_mark_eV": -4.5, "upper_mark_eV": -0.8}}, "states_at_the_fermi_level_per_eV_per_atom": 0.53, "mean_states_per_eV_per_atom_in_ranges_from_the_fermi_level": {"−1.5 to 0 eV": 1.21, "−0.3 to 0 eV": 0.76, "0 to 0.3 eV": 0.42, "0 to 1.5 eV": 0.39}, "shares_at_the_fermi_level_percent": {"W 5d": 47, "Ta 5d": 29, "Mo 4d": 4, "the rest": 19}, "states_at_the_fermi_level_per_eV_per_atom_of_its_element": {"Ta 5d": 0.38, "W 5d": 0.51, "Mo 4d": 0.28}}, "ground_state": {"method": "r²SCAN", "program": "our DFT code", "energy_above_hull_meV_per_atom": 34, "magnetic_order": "none"}, "notes_on_the_results": {"notes": ["Within 1.5 eV of the Fermi level the density of states, per eV and atom and averaged over about 0.1 eV, is highest (1.64) at −0.90 eV. It stays above half of that from −2.58 to −0.23 eV, which reaches beyond those 1.5 eV. Within 1.5 eV of the Fermi level it is lowest (0.32) at +0.70 eV."]}, "run_times": {"this_property": ["Our DFT code, r²SCAN single point with density of states (12 atoms, 8×8×8 k-mesh, 15×15×15 k-mesh for the density of states): 61 s on 16 vCPUs (AMD EPYC)."]}}